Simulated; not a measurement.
{"formula": "CaCu4Zn4", "space_group": "I4/m", "property": "electric field gradients and quadrupole couplings", "method": {"name": "r²SCAN", "program": "dft", "known_error": "In our tests on 74 crystals, 83 quadrupole couplings of various elements lay typically 10% from the measured ones, and within 25% four times in five, though small ones can be far off."}, "notes": ["The gradients are for atoms at rest. Vzz is the tensor's principal value of largest size. A coupling is the size of eQVzz/h, for the isotope's tabulated quadrupole moment Q (Stone, IAEA, INDC(NDS)-0833, 2021)."], "caution": "Some of these results are doubtful; see the notes after them.", "values": {"sites": {"Ca": {"Vzz_1e21_V_per_m2": 2.3, "asymmetry": 0.0, "isotope": "43Ca", "quadrupole_coupling_size_MHz": 2.27, "highest_NQR_line_MHz": 0.487}, "Cu": {"Vzz_1e21_V_per_m2": 2.5, "asymmetry": 0.43, "Vzz_axis": "at right angles to c", "isotope": "63Cu", "quadrupole_coupling_size_MHz": 13.3, "highest_NQR_line_MHz": 6.87}, "Zn": {"Vzz_1e21_V_per_m2": 7.91, "asymmetry": 0.08, "isotope": "67Zn", "quadrupole_coupling_size_MHz": 23.3, "highest_NQR_line_MHz": 6.99}}}, "structure": {"cell": {"a": 8.247, "c": 4.299}, "sites": [["Ca", "2a", 0, 0, 0], ["Cu", "8h", 0.0957, 0.3948, 0], ["Zn", "8h", 0.2199, 0.6686, 0]], "relaxed_in": "r²SCAN", "starting_structure": "a calculated one from the Alexandria database"}, "ground_state": {"method": "r²SCAN", "program": "dft", "energy_above_hull_meV_per_atom": 81, "magnetic_order": "none"}, "notes_on_the_results": {"notes": ["By Löwdin's projections, Cu's d orbitals hold 9.81 electrons, and dxy + dx²−y² − (dxz + dyz)/2 − dz² is −0.02, with z along the axis of Vzz. These counts move charge from anions to cations, so they compare only between sites with like neighbours, and to about 0.03 electron. A positive imbalance makes Vzz more positive, but uneven p orbitals, which aren't counted, often outweigh it.", "At Ca and Zn, a coarser mesh of k-points may change the gradient by up to a quarter, or by 0.04 × 10²¹ V/m² where it is small."]}, "run_times": {"this_property": ["r²SCAN single point with electric field gradients, 2 runs (9 atoms): 8 s (1,296 k-points) and 14 s (2,880 k-points) on 16 vCPUs (AMD EPYC).", "r²SCAN single point (9 atoms, 648 k-points): 52 s on 4 vCPUs (Intel Xeon).", "Together these used 9.3 vCPU-minutes."]}}